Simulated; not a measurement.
{"formula": "Cs3PdF6", "space_group": "P4/mnc", "property": "effective masses", "method": {"name": "r²SCAN without spin–orbit coupling or phonons, as the bare bands' conductivity masses, averaged over each edge's carriers at 300 K", "program": "The DFT code and BoltzTraP2 26.3.1"}, "notes": ["A carrier's mass is the harmonic mean over directions.", "The distance to the next band is the least at one k-point, among the states within 0.1 eV of the edge.", "The moments are held in their order, which a real crystal may have lost at 300 K. Another order, even of nearly the same energy, can halve or double a heavy mass.", "Values are capped at 50 mₑ. A heavier mass is only rough, and the interpolation's noise can make it far too light.", "The remaining notes are on the crystal's structure and ground state.", "r²SCAN can choose the wrong magnetic order, or give one to a crystal that really has none."], "caution": "Some of these results are doubtful; see the notes after them.", "structure": {"cell": {"a": 6.526, "c": 10.14}, "sites": [["Cs", "2a", 0, 0, 0], ["Cs", "4d", 0, 0.5, 0.25], ["Pd", "2b", 0, 0, 0.5], ["F", "4e", 0, 0, 0.2821], ["F", "8h", 0.2265, 0.3744, 0]], "relaxed_in": "r²SCAN", "starting_structure": "a calculated one from the Alexandria database"}, "values": {"electron_mass_mₑ": 3.7, "electron_masses_by_direction_mₑ": {"in the ab plane": 2.5, "along c": "over 50"}, "electron_density_of_states_mass_mₑ": 3.2, "effective_density_of_conduction_states_at_300_K_per_cm3": 1.4e+20, "distance_to_the_next_conduction_band_of_its_spin_eV": 0.02, "hole_mass_mₑ": "over 50", "hole_masses_by_direction_mₑ": {"in the ab plane": 42, "along c": "over 50"}, "hole_density_of_states_mass_mₑ": 19, "effective_density_of_valence_states_at_300_K_per_cm3": 2e+21, "distance_to_the_next_valence_band_of_its_spin_eV": 0.0}, "ground_state": {"method": "r²SCAN", "program": "dft", "energy_above_hull_meV_per_atom": 21, "magnetic_order": "antiferromagnetic"}, "notes_on_the_results": {"notes": ["Electrons: 2.49 mₑ in the ab plane and over 100000 along c, with a harmonic mean of 3.74. Their density-of-states mass, with all bands and valleys, is 3.22 mₑ. At the edge's own wavevector, the next band of its spin lies 0.03 eV higher. Among the states within 0.1 eV of the edge, that vertical distance falls to about 0.02 eV.", "Holes: 42.2 mₑ in the ab plane and 130 along c, with a harmonic mean of 54. Their density-of-states mass, with all bands and valleys, is 18.7 mₑ. Two bands of one spin meet at the edge, to within 5 meV.", "The gap of these bands, 1.17 eV, is well under HSE06's, 2.92, so their edges may be other states than the real ones, or have other shapes.", "The magnetic cell is twice as large as the crystal's primitive cell. That folds the bands, so the next band can be the same one, brought from another wavevector.", "The remaining notes are on the crystal's structure and ground state.", "Learned potentials relaxed some other structures of this formula and put them higher, and DFT didn't calculate them, so one may still be lower.", "Without a U, the gap in r²SCAN of a compound with moments on an open d shell can be several times too narrow."], "on_the_method": {"known_error": "We have no test on magnets or on bands as narrow as its electrons' and holes', whose masses depend strongly on the functional, and whose real carriers often hop as small polarons."}}, "run_times": {"this_property": ["r²SCAN single point with band energies, 5 runs (40 atoms, 50 k-points, spin-polarised): from 26 s (bands at 15 k-points) to 15 min (bands at 320 k-points) on 16 vCPUs, summing to 29 min.", "BoltzTraP2, band interpolation and Boltzmann transport (40 atoms, 10 bands, 56 irreducible k-points): 4 s on 4 vCPUs (Intel Xeon).", "Together these used 7.9 vCPU-hours."]}}